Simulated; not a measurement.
{"series": "IrH(PF3)* → IrH* + PF3*, on the clean faces of conductors", "what_changes": "the face", "about": "These values are gathered from the members' own records, and the series may have further members that aren't given here. A pair of members is compared in the methods that have both. The methods disagree on it if two put it in opposite orders, each by more than any stated margin, and it's otherwise too close to tell if one is within that margin. Signs are counted likewise. A percentage is null where the mean size is within the margin. Agreement between methods doesn't show that they're right.", "quantities": [{"quantity": "the reaction's energy, in eV", "methods_and_checks": ["Plane-wave PAW DFT. rev-vdW-DF2 made the structures and vibrations, from starts that learned potentials proposed, and r²SCAN+rVV10, optB88-vdW and RPBE are single points on those structures. optB88-vdW is close kin to rev-vdW-DF2, so their agreement shows little, and RPBE has no dispersion, so it binds large fragments too weakly. A star marks what is adsorbed. Each fragment is alone in its cell on a clean face, where a film that grows is crowded and rough. Energies are electronic, with no zero-point energy unless they say so. Against 9 binding energies of H, O and small molecules on Ru, Rh and Ir, derived from measurements, the mean absolute error was 0.33 eV (29% of the mean size) in rev-vdW-DF2, 0.49 (43%) in r²SCAN+rVV10, 0.33 (29%) in optB88-vdW and 0.29 (25%) in RPBE. In rev-vdW-DF2, all of them were too strong. RPBE's error is mostly that of NH₃ and two alkanes, which it binds too weakly or not at all. In rev-vdW-DF2, 7 differences between them of over 0.2 eV (0.61 on average) were 25% off, and 100% had the right sign. So rev-vdW-DF2 missed our pass mark (0.2 eV and 25%, with differences under 50% off and 85% right in sign). Trends between faces are barely tested. No measured case had a halogen, a precursor or a large ligand, or was on Mo or a compound. In all 26 whole reactions that were checked against tabulated enthalpies (of metal halides, carbonyls and RuO₄), all four methods put the way from the gaseous precursor to the film too far uphill, by a mean 1.6 to 1.9 eV a molecule (47% to 57% of the mean size). Their spread doesn't show this error, and how it's shared among the steps is unknown."], "members": [{"member": "Ir(111)", "rev-vdW-DF2": 0.03, "r²SCAN+rVV10": -0.07, "optB88-vdW": 0.04, "RPBE": 0.28}, {"member": "IrAl(110)", "rev-vdW-DF2": 0.35, "r²SCAN+rVV10": 0.31, "optB88-vdW": 0.36, "RPBE": 0.4}, {"member": "IrSi(011)", "rev-vdW-DF2": 1.03, "r²SCAN+rVV10": 1.12, "optB88-vdW": 1.03, "RPBE": 1.14}], "agreement": {"margin": 0.05, "all methods but RPBE": {"on_each_member's_sign": {"agree": 2, "disagree": 0, "too_close_to_tell": 1}, "on_each_pair's_order": {"agree": 3, "disagree": 0}}, "all methods": {"on_each_member's_sign": {"agree": 2, "disagree": 1}, "on_each_pair's_order": {"agree": 3, "disagree": 0}}, "r²SCAN+rVV10 against rev-vdW-DF2": {"on_each_member's_sign": {"agree": 2, "disagree": 0, "too_close_to_tell": 1}, "on_each_pair's_order": {"agree": 3, "disagree": 0}, "mean_difference": -0.0167, "mean_absolute_difference_as_percent_of_the_mean_size": 16.3, "mean_absolute_difference_in_changes_between_members_as_percent_of_their_mean_size": 19.0}, "optB88-vdW against rev-vdW-DF2": {"on_each_member's_sign": {"agree": 2, "disagree": 0, "too_close_to_tell": 1}, "on_each_pair's_order": {"agree": 3, "disagree": 0}, "mean_difference": 0.00667, "mean_absolute_difference_as_percent_of_the_mean_size": 1.4, "mean_absolute_difference_in_changes_between_members_as_percent_of_their_mean_size": 1.0}, "RPBE against rev-vdW-DF2": {"on_each_member's_sign": {"agree": 2, "disagree": 0, "too_close_to_tell": 1}, "on_each_pair's_order": {"agree": 3, "disagree": 0}, "mean_difference": 0.137, "mean_absolute_difference_as_percent_of_the_mean_size": 29.1, "mean_absolute_difference_in_changes_between_members_as_percent_of_their_mean_size": 20.0}}}, {"quantity": "the barrier, as the rise from the reactants to the highest of them, the top and the products, in eV", "methods_and_checks": ["Plane-wave PAW DFT. rev-vdW-DF2 made the structures and vibrations, from starts that learned potentials proposed, and r²SCAN+rVV10, optB88-vdW and RPBE are single points on those structures. optB88-vdW is close kin to rev-vdW-DF2, so their agreement shows little, and RPBE has no dispersion, so it binds large fragments too weakly. A star marks what is adsorbed. Each fragment is alone in its cell on a clean face, where a film that grows is crowded and rough. Energies are electronic, with no zero-point energy unless they say so. Against 15 barriers of small molecules on Ru, Rh, Ir and NiAl, derived from measurements (three are those of functionals that match molecular beams, one of them RPBE), the mean absolute error was 0.41 eV (46% of the mean size) in rev-vdW-DF2, 0.50 (55%) in r²SCAN+rVV10, 0.35 (39%) in optB88-vdW and 0.16 (18%) in RPBE. On average rev-vdW-DF2 put the 7 from the gas 0.56 eV (77%) too low, the 5 splittings on the surface 0.29 eV (31%) too low and the 3 recombinations 0.28 eV (22%) too high. In rev-vdW-DF2, 29 differences between them of over 0.2 eV (0.87 on average) were 58% off, and 86% had the right sign. So rev-vdW-DF2 missed our pass mark (0.2 eV and 25%, with differences under 50% off and 85% right in sign). RPBE met it. Trends between faces are barely tested. No measured case had a halogen, a precursor or a large ligand, or was on Mo or a silicide. In all 26 whole reactions that were checked against tabulated enthalpies (of metal halides, carbonyls and RuO₄), all four methods put the way from the gaseous precursor to the film too far uphill, by a mean 1.6 to 1.9 eV a molecule (47% to 57% of the mean size). Their spread doesn't show this error, and how it's shared among the steps is unknown."], "members": [{"member": "Ir(111)", "note": "The Ir–P distance is already 3.24 Å in the minimum before this saddle, which is past what counts as a bond. ", "r²SCAN+rVV10": 0.68, "optB88-vdW": 0.72, "RPBE": 1.02}, {"member": "IrAl(110)", "note": "On the lowest proposed path DFT couldn't converge this step's saddle, so the barrier is only an estimate, which may be too high or too low.", "rev-vdW-DF2": 1.05, "r²SCAN+rVV10": 1.0, "optB88-vdW": 1.13, "RPBE": 1.29}, {"member": "IrSi(011)", "note": "On the lowest proposed path DFT couldn't converge this step's saddle, so the barrier is only an estimate, which may be too high or too low. ", "rev-vdW-DF2": 1.95, "r²SCAN+rVV10": 2.07, "optB88-vdW": 1.89, "RPBE": 1.93}]}]}